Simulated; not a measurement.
{"series": "recombinative desorption, as the face changes (reaction: Cl* + H* → HCl(g); crystal: Si; cover of the other sites: none; site's atoms: Ge and Ge)", "what_changes": "the face", "about": "These values are gathered from the members' own records, and the series may have further members that aren't given here. A pair of members is compared in the methods that have both. The methods disagree on it if two put it in opposite orders, each by more than any stated margin, and it's otherwise too close to tell if one is within that margin. Signs are counted likewise. A percentage is null where the mean size is within the margin. Agreement between methods doesn't show that they're right.", "quantities": [{"quantity": "the barrier from the lowest earlier minimum on the surface to the saddle, in eV", "methods_and_checks": ["Plane-wave PAW DFT on slabs in the DFT code, with no zero-point terms. A learned potential proposed the structures, r²SCAN+rVV10 converged them, and any other method is a single point on those. This sort of step missed our check against measurements. Against 6 measured barriers to the desorption of H₂ from Si, Ge and diamond, and of HCl and HBr from Ge, with zero-point terms added and the lowest of our mechanisms for each, r²SCAN+rVV10 was off by 0.33 eV on average (15% of their mean size), and too high in 4. On the same structures the error was 0.34 eV (15%) in HSE06-D3(BJ), 0.43 eV (19%) in rev-vdW-DF2, 0.49 eV (21%) in RPBE. Of 8 differences over 0.3 eV between those cases, r²SCAN+rVV10 had the right sign in 8, and was off by 0.63 eV (39%) on average. Most of the references rest on desorption peaks with an assumed prefactor, and are uncertain by about 15%. The largest misses, on diamond, are each for one mechanism. RPBE has no dispersion term, so can put a state that dispersion binds, as it does a large adsorbed molecule, far too high. The methods' agreement is therefore also counted without it."], "members": [{"member": "(001)-2×1 with rebonded SB steps, at two neighbouring rebonded atoms at a step's foot (Ge–Cl and Ge–H)", "note": "The path rises with no saddle."}, {"member": "(001)-2×1, at the two atoms of one dimer (Ge–Cl and Ge–H)", "r²SCAN+rVV10": 1.66, "HSE06-D3(BJ)": 1.66, "rev-vdW-DF2": 1.43, "RPBE": 1.45}, {"member": "(111)-2×2 with adatoms, at an adatom and the nearest rest atom (Ge–Cl and Ge–H)", "note": "The program warned of one of its states in HSE06-D3(BJ).", "r²SCAN+rVV10": 1.73, "HSE06-D3(BJ)": 1.84, "rev-vdW-DF2": 1.69, "RPBE": 1.79}], "agreement": {"margin": 0.03, "all methods but RPBE": {"on_each_member's_sign": {"agree": 2, "disagree": 0}, "on_each_pair's_order": {"agree": 1, "disagree": 0}}, "all methods": {"on_each_member's_sign": {"agree": 2, "disagree": 0}, "on_each_pair's_order": {"agree": 1, "disagree": 0}}, "HSE06-D3(BJ) against r²SCAN+rVV10": {"on_each_member's_sign": {"agree": 2, "disagree": 0}, "on_each_pair's_order": {"agree": 1, "disagree": 0}, "mean_difference": 0.055, "mean_absolute_difference_as_percent_of_the_mean_size": 3.2, "mean_absolute_difference_in_changes_between_members_as_percent_of_their_mean_size": 157.1}, "rev-vdW-DF2 against r²SCAN+rVV10": {"on_each_member's_sign": {"agree": 2, "disagree": 0}, "on_each_pair's_order": {"agree": 1, "disagree": 0}, "mean_difference": -0.135, "mean_absolute_difference_as_percent_of_the_mean_size": 8.0, "mean_absolute_difference_in_changes_between_members_as_percent_of_their_mean_size": 271.4}, "RPBE against r²SCAN+rVV10": {"on_each_member's_sign": {"agree": 2, "disagree": 0}, "on_each_pair's_order": {"agree": 1, "disagree": 0}, "mean_difference": -0.075, "mean_absolute_difference_as_percent_of_the_mean_size": 8.0, "mean_absolute_difference_in_changes_between_members_as_percent_of_their_mean_size": 385.7}}}, {"quantity": "the largest rise on the whole way from the reactants to the products, any desorption included, in eV", "methods_and_checks": ["Plane-wave PAW DFT on slabs in the DFT code, with no zero-point terms. A learned potential proposed the structures, r²SCAN+rVV10 converged them, and any other method is a single point on those. This sort of step missed our check against measurements. Against 6 measured barriers to the desorption of H₂ from Si, Ge and diamond, and of HCl and HBr from Ge, with zero-point terms added and the lowest of our mechanisms for each, r²SCAN+rVV10 was off by 0.33 eV on average (15% of their mean size), and too high in 4. On the same structures the error was 0.34 eV (15%) in HSE06-D3(BJ), 0.43 eV (19%) in rev-vdW-DF2, 0.49 eV (21%) in RPBE. Of 8 differences over 0.3 eV between those cases, r²SCAN+rVV10 had the right sign in 8, and was off by 0.63 eV (39%) on average. Most of the references rest on desorption peaks with an assumed prefactor, and are uncertain by about 15%. The largest misses, on diamond, are each for one mechanism. RPBE has no dispersion term, so can put a state that dispersion binds, as it does a large adsorbed molecule, far too high. The methods' agreement is therefore also counted without it."], "members": [{"member": "(001)-2×1 with rebonded SB steps, at two neighbouring rebonded atoms at a step's foot (Ge–Cl and Ge–H)", "note": "No saddle was found. Its own record lists a doubt.", "r²SCAN+rVV10": 2.13, "HSE06-D3(BJ)": 2.08, "rev-vdW-DF2": 1.79, "RPBE": 1.47}, {"member": "(001)-2×1, at the two atoms of one dimer (Ge–Cl and Ge–H)", "r²SCAN+rVV10": 1.98, "HSE06-D3(BJ)": 1.93, "rev-vdW-DF2": 1.66, "RPBE": 1.45}, {"member": "(111)-2×2 with adatoms, at an adatom and the nearest rest atom (Ge–Cl and Ge–H)", "note": "The program warned of one of its states in HSE06-D3(BJ).", "r²SCAN+rVV10": 1.73, "HSE06-D3(BJ)": 1.84, "rev-vdW-DF2": 1.69, "RPBE": 1.79}], "agreement": {"margin": 0.03, "all methods but RPBE": {"on_each_member's_sign": {"agree": 3, "disagree": 0}, "on_each_pair's_order": {"agree": 2, "disagree": 0, "too_close_to_tell": 1}}, "all methods": {"on_each_member's_sign": {"agree": 3, "disagree": 0}, "on_each_pair's_order": {"agree": 0, "disagree": 2, "too_close_to_tell": 1}}, "HSE06-D3(BJ) against r²SCAN+rVV10": {"on_each_member's_sign": {"agree": 3, "disagree": 0}, "on_each_pair's_order": {"agree": 3, "disagree": 0}, "mean_difference": 0.00333, "mean_absolute_difference_as_percent_of_the_mean_size": 3.6, "mean_absolute_difference_in_changes_between_members_as_percent_of_their_mean_size": 40.0}, "rev-vdW-DF2 against r²SCAN+rVV10": {"on_each_member's_sign": {"agree": 3, "disagree": 0}, "on_each_pair's_order": {"agree": 2, "disagree": 0, "too_close_to_tell": 1}, "mean_difference": -0.233, "mean_absolute_difference_as_percent_of_the_mean_size": 12.0, "mean_absolute_difference_in_changes_between_members_as_percent_of_their_mean_size": 75.0}, "RPBE against r²SCAN+rVV10": {"on_each_member's_sign": {"agree": 3, "disagree": 0}, "on_each_pair's_order": {"agree": 0, "disagree": 2, "too_close_to_tell": 1}, "mean_difference": -0.377, "mean_absolute_difference_as_percent_of_the_mean_size": 21.4, "mean_absolute_difference_in_changes_between_members_as_percent_of_their_mean_size": 180.0}}}, {"quantity": "the reaction energy, in eV", "methods_and_checks": ["Plane-wave PAW DFT on slabs in the DFT code, with no zero-point terms. A learned potential proposed the structures, r²SCAN+rVV10 converged them, and any other method is a single point on those. This sort of step missed our check against measurements. Against 6 measured barriers to the desorption of H₂ from Si, Ge and diamond, and of HCl and HBr from Ge, with zero-point terms added and the lowest of our mechanisms for each, r²SCAN+rVV10 was off by 0.33 eV on average (15% of their mean size), and too high in 4. On the same structures the error was 0.34 eV (15%) in HSE06-D3(BJ), 0.43 eV (19%) in rev-vdW-DF2, 0.49 eV (21%) in RPBE. Of 8 differences over 0.3 eV between those cases, r²SCAN+rVV10 had the right sign in 8, and was off by 0.63 eV (39%) on average. Most of the references rest on desorption peaks with an assumed prefactor, and are uncertain by about 15%. The largest misses, on diamond, are each for one mechanism. RPBE has no dispersion term, so can put a state that dispersion binds, as it does a large adsorbed molecule, far too high. The methods' agreement is therefore also counted without it."], "members": [{"member": "(001)-2×1 with rebonded SB steps, at two neighbouring rebonded atoms at a step's foot (Ge–Cl and Ge–H)", "note": "Its own record lists a doubt.", "r²SCAN+rVV10": 2.13, "HSE06-D3(BJ)": 2.08, "rev-vdW-DF2": 1.79, "RPBE": 1.47}, {"member": "(001)-2×1, at the two atoms of one dimer (Ge–Cl and Ge–H)", "r²SCAN+rVV10": 1.98, "HSE06-D3(BJ)": 1.93, "rev-vdW-DF2": 1.66, "RPBE": 1.32}, {"member": "(111)-2×2 with adatoms, at an adatom and the nearest rest atom (Ge–Cl and Ge–H)", "r²SCAN+rVV10": 1.65, "HSE06-D3(BJ)": 1.71, "rev-vdW-DF2": 1.37, "RPBE": 1.2}], "agreement": {"margin": 0.03, "all methods but RPBE": {"on_each_member's_sign": {"agree": 3, "disagree": 0}, "on_each_pair's_order": {"agree": 3, "disagree": 0}}, "all methods": {"on_each_member's_sign": {"agree": 3, "disagree": 0}, "on_each_pair's_order": {"agree": 3, "disagree": 0}}, "HSE06-D3(BJ) against r²SCAN+rVV10": {"on_each_member's_sign": {"agree": 3, "disagree": 0}, "on_each_pair's_order": {"agree": 3, "disagree": 0}, "mean_difference": -0.0133, "mean_absolute_difference_as_percent_of_the_mean_size": 2.8, "mean_absolute_difference_in_changes_between_members_as_percent_of_their_mean_size": 22.9}, "rev-vdW-DF2 against r²SCAN+rVV10": {"on_each_member's_sign": {"agree": 3, "disagree": 0}, "on_each_pair's_order": {"agree": 3, "disagree": 0}, "mean_difference": -0.313, "mean_absolute_difference_as_percent_of_the_mean_size": 16.3, "mean_absolute_difference_in_changes_between_members_as_percent_of_their_mean_size": 12.5}, "RPBE against r²SCAN+rVV10": {"on_each_member's_sign": {"agree": 3, "disagree": 0}, "on_each_pair's_order": {"agree": 3, "disagree": 0}, "mean_difference": -0.59, "mean_absolute_difference_as_percent_of_the_mean_size": 30.7, "mean_absolute_difference_in_changes_between_members_as_percent_of_their_mean_size": 43.7}}}]}